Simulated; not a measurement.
{"formula": "SrCaO2", "space_group": "I4_1/amd", "property": "point defect", "of": {"defect": "Gd on Ca's site"}, "method": {"name": "r²SCAN supercell at one k-point, searched from several starting structures in PBEsol, relaxed in VASP, given its energies by single points in our DFT code, corrected for its size, and set against HSE06's band edges, with the 4f electrons of Gd held in the core, as many as Gd³⁺ has, but only in VASP", "program": "VASP 6.6.1 for the supercells' structures, with our DFT code for their energies, our DFT code for the band edges and the permittivity, and pydefect 0.10.1 for the correction", "known_error": "This sort of defect wasn't checked systematically, but donors' levels deeper than 0.1 eV were 0.4 eV from measured ones on average, and anion vacancies' 0.6 eV; any level at which the 4f shell of Gd gains or loses an electron is missing, and so is any charge that needs one; formation energies were 0.5 eV off for Schottky and Frenkel pairs, nearly all in halides, and a like calculation of neutral oxygen vacancies was 0.8 eV off. All those tests but the oxygen vacancies' had VASP's energies for the supercells, and not our DFT code's. The cells weren't relaxed again in our DFT code, which would usually change the energies only slightly."}, "notes": ["Charges from +1 to −1 were calculated, in a supercell of 64 atoms whose images lie 10.0 Å apart. There, at one mean-value k-point, away from Γ, VASP relaxed eight defect structures with PBEsol, and then, with r²SCAN, the best at each charge that the defect held. A relaxation stops, often at its first step in the second functional, once it is predicted to gain under 4 meV more in the first or 8 meV in the second, and that gain is counted. One that runs out of steps may have up to 50 meV left. The size correction (after Kumagai and Oba) uses a static permittivity of 16 to 22 by axis.", "The remaining notes are on the crystal's structure and ground state.", "The gap in r²SCAN is typically 20 to 30% too narrow, by our tests."], "caution": "Some of these results are doubtful; see the notes after them.", "values": {"host_band_gap_eV": 5.02, "stable_charges": [1, 0], "further_charges_may_be_stable": true, "transition_levels": [{"charges": "+1/0", "above_valence_band_eV": 5.0, "below_conduction_band_eV": 0.02, "kind": "shallow donor"}], "formation_energy_with_fermi_level_at_valence_band_top_eV": {"+1": -4.15, "0": 0.85}, "formation_energy_with_fermi_level_in_mid_gap_eV": -1.64, "growth_for_these_energies": {"favours_the_defect": "most", "chemical_potentials_from_elements_at_0_K_eV": {"Gd": -0.38, "Ca": -0.49}, "in_equilibrium_with": ["the phases into which the crystal would decompose, in its place", "elemental Sr", "solid CaO from the Materials Project", "solid SrO from the Materials Project", "solid SrGd₂O₄ from the Materials Project"]}}, "structure": {"origin_choice": 2, "cell": {"a": 5, "c": 9.926}, "sites": [["Sr", "4a", 0, 0.75, 0.125], ["Ca", "4b", 0, 0.25, 0.375], ["O", "8e", 0, 0.25, 0.1351]], "relaxed_in": "r²SCAN", "starting_structure": "a calculated one from the Alexandria database"}, "ground_state": {"method": "r²SCAN", "program": "our DFT code", "energy_above_hull_meV_per_atom": 35, "magnetic_order": "none"}, "notes_on_the_results": {"notes": ["Aligned by the mean electrostatic potential, HSE06's valence-band top lies 0.73 eV below r²SCAN's, and its conduction-band bottom 0.35 eV above r²SCAN's, whose gap is 3.94 eV with the supercell's settings. Unless it is said below, a deep level stays put while those edges move, so its depth changes by that edge's shift.", "The formation energies and levels are from single points in our DFT code with r²SCAN, at the same k-point, on the structures that VASP relaxed: the perfect cell's and the defect's at a charge of +1. The elements' energies are our DFT code's too, as the chemical potentials are. The structures, the spins, the orbitals that decide which states count and the band masses are VASP's. So are r²SCAN's own gap and band edges above. In our DFT code, Gd's seven 4f electrons are in the valence, with their spins parallel to any others.", "The level (+1/0) is shallow: no deeper state of its electron was found by a search that began in PBEsol, and a hydrogen-like model with a calculated band mass of 0.54 free-electron masses binds it by roughly 0.019 eV.", "At a charge of +1, it has 6 O at 2.32 to 2.38 Å, where Ca had 6 O at 2.38 to 2.50 Å.", "These energies put the crystal 35 meV per atom above its competing phases of other formulas, so it is taken as level with them, which narrows the chemical potentials' range or fixes them.", "In VASP the 4f electrons of Gd are held in the core, so any band edge, level or trapping that they would bring is left out. At a charge of −1 the extra electrons spread widely from each of the search's usual starting structures that settled in PBEsol, whose conduction band lies too low. So three distorted starting structures were relaxed again at a k-point where that band lies 0.76 eV higher. None gave a settled structure with those electrons localised in the gap. A DX centre isn't ruled out.", "O₂ is taken as no richer than at 1000 K and 1 bar, and all else is at 0 K. With the Fermi level less than 4.15 eV above the valence-band top its energy is below zero, so it would form until it had pushed the Fermi level back.", "Only the nearest neighbours are listed, so longer bonds may be left out. HSE06 often makes so wide a gap too narrow, by a few tenths of an eV or, in the widest, by over 2 eV, so levels may lie further from one edge or both than is given, and one just inside the true gap may be missed. The edges' error also passes into the formation energies of charged states, and of those with a shallow or localised carrier.", "The remaining notes are on the crystal's structure and ground state.", "Another structure of this formula, one from Alexandria in space group R-3m, lies 6 meV per atom below the crystal."]}, "run_times": {"this_property": ["Our DFT code, r²SCAN single point (8 atoms, 75 k-points): 4 s on 4 vCPUs (AMD EPYC).", "Our DFT code, HSE06 single point with band energies (8 atoms, 75 k-points, bands at 1 k-point): 17 s on 16 vCPUs (AMD EPYC).", "Our DFT code, r²SCAN single point with band energies (8 atoms, 147 k-points, bands at 4 k-points): 5 s on 4 vCPUs (AMD EPYC).", "Our DFT code, r²SCAN DFPT Γ-point phonons, permittivity and Born charges with their ground state (8 atoms, 75 k-points, further k-points of its own for the field's response): 26 s on 4 vCPUs (AMD EPYC).", "pydefect, finite-size charge corrections, 8 runs: 2 to 3 s each on 4 vCPUs (AMD EPYC), summing to 19 s.", "Our DFT code, r²SCAN single point, 2 runs (64 atoms, 1 k-point): 12 s and 63 s (spin-polarised, charged cell) on 4 vCPUs (Intel Xeon).", "Its runs, timed or not, include those on the perfect crystal, and any on an element, but not those behind its hull of competing phases."]}}